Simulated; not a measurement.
{"formula": "Sc4WRu5", "space_group": "P4/mmm", "property": "Mössbauer parameters", "of": {"nucleus": "99Ru"}, "method": {"name": "r²SCAN", "program": "dft", "known_error": "In our tests its isomer shifts missed 11 measured ones by 0.06 mm/s on average, of a range of 1.9."}, "notes": ["The parameters are for atoms at rest. Velocities are for the γ ray of 89.4 keV. The coupling is eQVzz, for the excited level's tabulated quadrupole moment Q of +231 mb (Stone, IAEA, INDC(NDS)-0833, 2021). A site's number counts its element's sites in the structure's order.", "The isomer shift is against Ru metal, from the density at the nucleus by a straight line that is fitted to the measured shifts of 11 sites. Four of those are complex ions, which we calculated in salts of our own choice. We haven't compared this nucleus's calculated couplings with measured ones.", "Spin–orbit coupling is left out, which can move the gradients at and beside W. In our tests it moved some heavy elements' by next to nothing, and Bi's in Bi₂Se₃ by over half."], "structure": {"cell": {"a": 3.155, "c": 16.071}, "sites": [["Sc", "2g", 0, 0, 0.2033], ["Sc", "2g", 0, 0, 0.4005], ["W", "1a", 0, 0, 0], ["Ru", "1d", 0.5, 0.5, 0.5], ["Ru", "2h", 0.5, 0.5, 0.0912], ["Ru", "2h", 0.5, 0.5, 0.297]], "relaxed_in": "r²SCAN", "starting_structure": "a calculated one from the Alexandria database"}, "values": {"sites": {"Ru1": {"isomer_shift_mm_per_s": -0.1, "quadrupole_coupling_mm_per_s": -0.07, "Vzz_1e21_V_per_m2": -0.94, "asymmetry": 0, "Vzz_axis": "along c"}, "Ru2": {"isomer_shift_mm_per_s": -0.07, "quadrupole_coupling_mm_per_s": -0.37, "Vzz_1e21_V_per_m2": -4.82, "asymmetry": 0, "Vzz_axis": "along c (towards a neighbouring Ru)"}, "Ru3": {"isomer_shift_mm_per_s": -0.09, "quadrupole_coupling_mm_per_s": 0.1, "Vzz_1e21_V_per_m2": 1.31, "asymmetry": 0, "Vzz_axis": "along c"}}, "mean_isomer_shift_mm_per_s": -0.09}, "ground_state": {"method": "r²SCAN", "program": "dft", "energy_above_hull_meV_per_atom": 70, "magnetic_order": "none"}, "notes_on_the_results": {"notes": ["At Ru3, a coarser mesh of k-points changes the quadrupole coupling by 0.01 mm/s.", "By Löwdin's projections, Ru1's d orbitals hold 7.62 electrons, and dxy + dx²−y² − (dxz + dyz)/2 − dz² is +0.02, with z along the axis of Vzz; Ru2's d orbitals hold 7.37 electrons, and dxy + dx²−y² − (dxz + dyz)/2 − dz² is −0.09, with z along the axis of Vzz; Ru3's d orbitals hold 7.61 electrons, and dxy + dx²−y² − (dxz + dyz)/2 − dz² is +0.02, with z along the axis of Vzz. These counts move charge from anions to cations, so they compare only between sites with like neighbours, and to about 0.03 electron. A positive imbalance makes Vzz more positive, but uneven p orbitals, which aren't counted, often outweigh it."]}, "run_times": {"this_property": ["r²SCAN single point with electric field gradients (10 atoms, 2,592 k-points): 18 s on 16 vCPUs (AMD EPYC).", "r²SCAN single point with electric field gradients (10 atoms, 1,176 k-points): 29 s on 4 vCPUs (AMD EPYC).", "r²SCAN single point (10 atoms, 512 k-points): 27 s on 4 vCPUs (AMD EPYC).", "Together these used 8.5 vCPU-minutes."]}}